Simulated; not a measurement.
{"material": "amorphous Sb₃₃In₁₄Te₅₃", "family": "selector and phase-change alloys", "design": {"base": "Te", "second": "In", "second_percent": 14, "third": "Sb", "third_percent": 33, "fourth": null, "fourth_percent": 0}, "nominal_atomic_percent": {"In": 14.0, "Sb": 33.0, "Te": 53.0}, "method": "One cell of this glass, which learned potentials quenched from the melt and DFT then relaxed. One cell's values scatter about the glass's. The melts were cooled under a load, which was chosen to bring six trial glasses near their measured densities. So fast a quench leaves more disorder than a real glass has, and the composition may really crystallise or unmix. VASP then calculated the cells in r²SCAN+rVV10 at one k-point, without spin. A cell counts as relaxed if no force is over 0.15 eV/Å. A learned potential proposes how the ions follow a strain or a field, and directions in which it slides are pinned. That can leave one cell's modulus a fifth too high. The moduli are Voigt's averages, an upper bound. Neighbours are counted within 0.4 Å of the sum of their covalent radii but not across four-membered rings, and their means are over the atoms. The mean bond length averages each kind of bond's median. The formation energy is from the elements' crystals and molecules, whose runs had their own cutoff and k-meshes, with no correction. The electrons' responses are plain r²SCAN's. The spectrum is of independent electrons on a finer mesh, with the empty bands raised by HSE06's shift. Tauc's line is fitted where α is 100,000 to 400,000 per cm. The index is at 1550 nm, from that spectrum alone. The index leaves out the defects' absorption, below the Tauc gap or under 0.25 eV in r²SCAN. A nearly gapless cell's index can be a fifth from the others'.", "check_against_measurements": {"summary": "Against measurements on chalcogenide films and glasses, this method's mean error, and its root-mean-square error in a change, were: density 3% low and 4% (32 cases, and 1 with no value); Young's modulus 14% low and 20% (32 cases); index 7% high and 11% (18 cases); dielectric constant κ 4% high and 24% (8 cases, and 2 with no value); Tauc gap 22% low and 29% (27 cases). Over amorphous materials of all sorts, they were 1% high and 2% for 50 bond lengths, and 1% high and 13% for 53 coordination numbers. Between like materials the Tauc gap did no better than predicting no change. There were too few cases to judge dielectric constant κ. No formation energy or thermal conductivity was compared.", "properties": {"density": {"bar": "met", "least_change_taken_as_resolved": "10%"}, "Young's modulus": {"bar": "missed, with an error in a change of 20%, against a bar of 13% and 44% for predicting no change", "least_change_taken_as_resolved": "22%"}, "refractive index": {"bar": "missed, with an error in a change of 11%, against a bar of 3.5% and 22% for predicting no change", "least_change_taken_as_resolved": "13%"}, "mean bond length": {"bar": "missed, with an error in a change of 2.7% among films, against a bar of 2% and 22% for predicting no change", "least_change_taken_as_resolved": "4%"}, "mean coordination number": {"bar": "missed, with an error in a change of 13% (15% among films), against a bar of 10% and 69% for predicting no change", "least_change_taken_as_resolved": "17%"}}, "failed": {"Tauc gap, between like materials": "an error in a change of 29%, against a bar of 9% and 24% for predicting no change"}}, "atoms_in_the_cell": {"In": 14, "Sb": 34, "Te": 54}, "density_g_per_cm3": 6.012, "youngs_modulus_gpa": 25.806, "mean_coordination": 3.098, "mean_bond_length_angstrom": 2.921, "formation_energy_ev_per_atom": -0.1, "bulk_modulus_gpa": 21.699, "shear_modulus_gpa": 9.912, "failures": [], "structure_from_the_learned_potential": {"cubic_cell_side_angstrom": 15.024, "positions_angstrom": {"In": [[10.026, 7.513, 13.345], [2.115, 14.027, 5.684], [14.642, 8.631, 6.404], [11.735, 4.038, 14.896], [2.417, 2.63, 7.175], [4.102, 14.947, 11.089], [12.198, 12.564, 11.133], [5.372, 6.525, 1.344], [3.054, 4.585, 13.839], [10.988, 9.163, 8.304], [10.037, 13.878, 3.032], [4.905, 5.402, 5.566], [8.258, 11.059, 10.896], [12.101, 11.525, 0.331]], "Sb": [[14.823, 15.021, 8.999], [0.425, 4.566, 2.3], [13.025, 6.288, 5.348], [13.933, 0.558, 1.416], [14.857, 4.105, 10.867], [13.928, 8.9, 11.294], [9.093, 0.805, 9.965], [0.556, 11.055, 2.032], [4.487, 5.435, 10.11], [7.99, 3.785, 13.243], [13.49, 7.748, 0.572], [6.695, 4.023, 8.841], [5.372, 13.289, 13.488], [14.53, 2.744, 14.607], [2.15, 8.513, 7.882], [2.674, 12.177, 13.674], [5.806, 9.382, 4.567], [4.86, 8.658, 12.287], [8.548, 1.591, 5.771], [2.582, 7.128, 1.691], [11.485, 5.024, 10.406], [14.571, 2.22, 3.773], [4.949, 11.25, 7.411], [4.174, 11.517, 3.374], [4.562, 0.175, 1.953], [12.078, 3.557, 6.053], [8.313, 6.143, 4.011], [5.041, 1.088, 14.273], [1.921, 1.055, 14.145], [13.631, 1.721, 12.079], [10.199, 15.021, 14.144], [10.009, 12.905, 7.049], [11.595, 10.134, 4.205], [3.279, 10.784, 11.126]], "Te": [[2.733, 0.111, 8.481], [14.417, 10.223, 14.142], [8.576, 13.789, 11.859], [2.223, 11.385, 8.132], [5.006, 13.455, 5.634], [5.503, 12.376, 10.069], [12.728, 6.368, 13.031], [1.601, 7.939, 10.642], [2.422, 2.978, 11.558], [7.693, 14.409, 7.848], [5.449, 2.68, 6.658], [9.383, 12.602, 0.456], [9.191, 5.443, 0.247], [14.601, 2.835, 8.317], [10.898, 2.612, 12.282], [10.878, 8.916, 0.906], [12.996, 7.257, 8.921], [11.062, 0.222, 5.512], [12.762, 10.899, 6.763], [6.344, 1.993, 10.85], [11.706, 14.565, 9.257], [14.4, 14.349, 6.349], [2.294, 1.648, 4.456], [3.117, 9.85, 1.101], [12.819, 13.811, 13.581], [3.493, 7.774, 4.647], [12.555, 5.418, 2.492], [1.546, 11.348, 4.752], [2.807, 5.386, 7.825], [7.722, 1.779, 0.189], [6.114, 4.413, 3.07], [5.738, 5.611, 13.589], [3.089, 3.28, 1.284], [10.976, 10.043, 11.411], [9.919, 3.702, 4.138], [8.418, 10.321, 8.198], [14.527, 8.731, 3.269], [9.073, 6.403, 10.831], [7.54, 0.233, 3.555], [10.165, 3.858, 8.083], [7.339, 9.702, 13.195], [0.924, 5.271, 5.007], [10.492, 7.738, 5.634], [11.194, 1.377, 1.562], [12.888, 12.635, 2.862], [7.22, 6.65, 6.582], [14.521, 11.427, 10.028], [1.291, 14.103, 12.141], [1.934, 14.173, 1.351], [7.032, 8.716, 2.103], [5.674, 7.987, 9.67], [9.034, 11.575, 4.582], [6.018, 12.815, 1.344], [1.483, 6.839, 14.023]]}}, "structure_relaxed_by_dft": {"cubic_cell_side_angstrom": 15.169, "positions_angstrom": {"In": [[10.091, 7.547, 13.536], [2.098, 14.129, 5.64], [14.528, 8.444, 7.021], [11.818, 4.14, 14.964], [2.539, 2.64, 7.288], [4.075, 0.026, 11.203], [12.375, 12.613, 11.278], [5.387, 6.616, 1.3], [3.201, 4.648, 13.897], [11.042, 9.348, 8.494], [10.203, 14.054, 3.099], [4.977, 5.513, 5.521], [8.287, 11.266, 11.031], [12.194, 11.608, 0.424]], "Sb": [[14.94, 0.006, 8.987], [0.369, 4.441, 2.245], [13.342, 6.477, 5.296], [14.116, 0.416, 1.462], [15.033, 3.978, 11.056], [14.08, 8.97, 11.464], [9.122, 0.89, 10.037], [0.572, 11.205, 1.931], [4.522, 5.522, 10.109], [8.097, 3.816, 13.263], [13.544, 7.829, 0.609], [6.824, 4.186, 8.79], [5.573, 13.054, 13.829], [14.663, 2.562, 14.705], [2.026, 8.662, 8.074], [2.705, 12.29, 13.755], [5.896, 9.525, 4.496], [4.935, 8.776, 12.449], [8.723, 1.751, 5.743], [2.561, 7.216, 1.67], [11.452, 4.964, 10.654], [14.685, 2.143, 3.806], [4.938, 11.318, 7.524], [4.177, 11.655, 3.393], [4.695, 0.34, 1.812], [12.246, 3.839, 6.188], [8.468, 6.294, 4.11], [5.223, 0.752, 14.109], [2.044, 1.177, 14.378], [13.785, 1.527, 12.178], [10.245, 15.074, 14.31], [10.148, 13.22, 7.18], [11.613, 10.234, 4.387], [3.364, 10.948, 11.257]], "Te": [[2.736, 0.025, 8.463], [14.476, 10.304, 14.341], [8.536, 14.0, 11.991], [2.218, 11.541, 8.151], [5.074, 13.471, 5.664], [5.487, 12.598, 10.168], [12.742, 6.307, 13.107], [1.554, 8.0, 10.778], [2.493, 2.97, 11.674], [7.771, 14.688, 7.886], [5.555, 2.769, 6.681], [9.503, 12.661, 0.513], [9.236, 5.413, 0.238], [14.754, 2.851, 8.439], [10.993, 2.561, 12.481], [10.923, 8.944, 0.913], [13.008, 7.351, 9.259], [11.203, 0.333, 5.606], [12.934, 10.942, 6.884], [6.498, 2.179, 10.883], [11.827, 14.685, 9.469], [14.495, 14.408, 6.369], [2.28, 1.684, 4.529], [3.11, 9.932, 1.05], [12.885, 13.89, 13.741], [3.61, 7.892, 4.587], [12.754, 5.319, 2.257], [1.488, 11.424, 4.682], [2.827, 5.479, 7.817], [7.679, 1.823, 0.06], [6.245, 4.537, 3.06], [5.846, 5.786, 13.614], [3.253, 3.241, 1.16], [10.978, 10.174, 11.516], [10.147, 3.861, 4.184], [8.46, 10.557, 8.319], [14.537, 8.897, 3.14], [9.067, 6.391, 11.012], [7.712, 0.355, 3.521], [10.191, 3.745, 8.19], [7.41, 9.794, 13.325], [0.921, 5.352, 4.894], [10.635, 7.85, 5.86], [11.407, 1.327, 1.588], [12.954, 12.73, 2.972], [7.294, 6.687, 6.662], [14.649, 11.426, 10.148], [1.33, 14.31, 12.268], [2.09, 14.377, 1.412], [7.079, 8.813, 2.023], [5.72, 8.087, 9.804], [9.155, 11.807, 4.728], [6.19, 13.029, 1.482], [1.39, 6.709, 14.189]]}}, "run_times": ["melt and quench on a learned NEP in LAMMPS, and an anneal on PET-MAD-S 1.6, 6 runs (98 to 102 atoms): 880 to 1,275 s each on 4 vCPUs (AMD EPYC).", "r²SCAN+rVV10 relaxation in VASP, 6 runs (98 to 102 atoms): 653 to 1,547 s each on 16 vCPUs (AMD EPYC, Intel Xeon).", "r²SCAN response to a field in VASP, with no result, 3 runs: 107 to 13,327 s each on 16 vCPUs (AMD EPYC).", "r²SCAN+rVV10 elastic constants in VASP, 6 runs (98 to 102 atoms): 657 to 1,647 s each on 16 vCPUs (AMD EPYC, Intel Xeon).", "HSE06 levels in VASP, 4 runs (98 to 102 atoms): 213 to 387 s each on 16 vCPUs (AMD EPYC).", "r²SCAN optical spectrum in VASP, 4 runs (98 to 102 atoms): 444 to 790 s each on 16 vCPUs (Intel Xeon).", "r²SCAN response to a field in VASP (102 atoms): 2,151 s on 16 vCPUs (Intel Xeon).", "r²SCAN+rVV10 force constants in VASP (102 atoms): 891 s on 16 vCPUs (Intel Xeon)."]}